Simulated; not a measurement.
{"formula": "Ba3P2Se8", "space_group": "P2_1/c", "property": "point defect", "of": {"defect": "As on Se's site", "site": ["Se", "4e", 0.1248, 0.5472, 0.1537]}, "method": {"name": "HSE06 supercell at one k-point, with the atoms held where r²SCAN+rVV10 left them after a search in PBEsol, and corrected for its size", "program": "VASP 6.6.1, with our DFT code for the band gap and the permittivities, and pydefect 0.10.1 for the correction"}, "notes": ["Only the nearest neighbours are listed, so longer bonds may be left out.", "The remaining notes are on the crystal's structure and ground state.", "The gap in r²SCAN+rVV10 is typically 20 to 30% too narrow, by our tests."], "caution": "Some of these results are doubtful; see the notes after them.", "values": {"host_band_gap_eV": 2.04, "stable_charges": [2, 1, -1], "further_charges_may_be_stable": true, "transition_levels": [{"charges": "+2/+1", "above_valence_band_eV": 0.09, "below_conduction_band_eV": 1.95}, {"charges": "+1/-1", "above_valence_band_eV": 0.9, "below_conduction_band_eV": 1.14}]}, "structure": {"cell": {"a": 18.019, "b": 6.888, "c": 12.241, "beta": 89.69}, "sites": [["Ba", "4e", 0.0783, 0.0083, 0.1478], ["Ba", "4e", 0.2545, 0.0682, 0.4719], ["Ba", "4e", 0.4231, 0.516, 0.3271], ["P", "4e", 0.1389, 0.5459, 0.3326], ["P", "4e", 0.3619, 0.0206, 0.1673], ["Se", "4e", 0.0695, 0.716, 0.8975], ["Se", "4e", 0.0908, 0.2309, 0.8927], ["Se", "4e", 0.1248, 0.5472, 0.1537], ["Se", "4e", 0.2486, 0.5856, 0.409], ["Se", "4e", 0.2513, 0.1429, 0.2005], ["Se", "4e", 0.3781, 0.7345, 0.0913], ["Se", "4e", 0.4199, 0.0098, 0.326], ["Se", "4e", 0.421, 0.2345, 0.0646]], "relaxed_in": "r²SCAN+rVV10", "starting_structure": "a calculated one from the Materials Project"}, "ground_state": {"method": "r²SCAN+rVV10", "program": "our DFT code", "energy_above_hull_meV_per_atom": 7, "magnetic_order": "none"}, "notes_on_the_results": {"notes": ["Charges from +3 to −1 were calculated, in a supercell of 104 atoms whose images lie 13.8 Å apart. There, at one mean-value k-point, away from Γ, VASP relaxed 18 defect structures with PBEsol, and then, with r²SCAN+rVV10, the best at each charge that the defect held. A relaxation stops, often at its first step in the second functional, once it is predicted to gain under 4 meV more in the first or 8 meV in the second, and that gain is counted. One that runs out of steps may have up to 50 meV left. The size correction (after Kumagai and Oba) uses a static permittivity of 11.2 to 13.6 by axis. Of three sites it is on the one that is lowest at a charge of −1, by 0.12 and 0.18 eV in PBEsol. Its other charges were started only there, and on another site its levels may differ. Of the eight sites that Se has, only three were calculated.", "VASP then ran HSE06 on five of the defect's structures and on the perfect cell, with the atoms held. Those are the states that were stable in r²SCAN or might become so, and the hybrid hasn't tested any other charge. The valence-band top is the perfect cell's highest level, moved by r²SCAN's step from its k-point to the true top, and the gap of 2.0 eV is HSE06's by our DFT code.", "As the Fermi level rises through the gap, the defect's charge goes from +2 to +1, then −1. (+2/+1) lies 0.09 eV above the valence-band top and 1.95 eV below the conduction-band bottom. (+1/−1) lies 0.90 eV above the valence-band top and 1.14 eV below the conduction-band bottom. It takes more than one electron at once, but there the charge 0 lies 0.01 eV higher, so near that a negative U isn't shown.", "Counting from the valence-band top, the study from r²SCAN+rVV10's energies, in the same gap, has (+2/+1) at 0.08 eV; (+1/0) at 0.83 eV; (0/−1) at 0.87 eV.", "At a charge of −1, it has 1 P at 2.24 Å and 1 Se at 2.46 Å, where Se had 1 P at 2.21 Å, and lies 0.4 Å off the site, and one Se atom has moved 0.8 Å towards the defect's site. At a charge of +1, it has 1 P at 2.29 Å and 1 Se at 2.59 Å, where Se had 1 P at 2.21 Å, and lies 0.6 Å off the site. At a charge of +2, with one unpaired electron and 52% of the atoms' spin on one As, it has 2 Se at 2.38 to 2.45 Å and 1 P at 2.88 Å, where Se had 1 P at 2.21 Å, and lies 1.7 Å off the site, and one Se atom has moved 0.9 Å towards the defect's site.", "That near the valence-band top, and at so high a charge, (+2/+1) may not lie in the gap at all, given the error of the correction for the cell's size.", "The remaining notes are on the crystal's structure and ground state.", "Learned potentials relaxed some other structures of this formula and put them higher, and DFT didn't calculate them, so one may still be lower."], "on_the_method": {"known_error": "Only two deep acceptors' levels were checked, which were 0.06 and 0.13 eV deeper than measured."}}, "run_times": {"this_property": ["Our DFT code, r²SCAN single point, 2 runs (52 atoms): 12 s (8 k-points) and 31 s (30 k-points) on 16 vCPUs (AMD EPYC).", "Our DFT code, r²SCAN single point with band energies, 3 runs (52 atoms): from 19 s (8 k-points, bands at 5 k-points) to 51 s (8 k-points, bands at 32 k-points) on 16 vCPUs (AMD EPYC), summing to 1.7 min.", "Our DFT code, HSE06 single point (52 atoms, 4 k-points): 7.3 min on 32 vCPUs (AMD EPYC).", "Our DFT code, r²SCAN DFPT Γ-point phonons, permittivity and Born charges with their ground state (52 atoms, 12 k-points, further k-points of its own for the field's response): 15 min on 16 vCPUs (AMD EPYC).", "pydefect, finite-size charge corrections, 23 runs: 2 to 4 s each on 4 vCPUs, summing to 54 s.", "Its runs, timed or not, include those on the perfect crystal, and the semilocal search for the defect's structures."]}}